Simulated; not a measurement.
{"formula": "CuMnP2S6", "space_group": "C2", "property": "band gap and magnetic moments under pressure", "method": {"name": "r²SCAN+rVV10, from cells of slightly less and more volume with the shape and atoms relaxed, at 0 K", "program": "dft", "known_error": "In our tests of r²SCAN on nine mostly stiff crystals without moments, the gap's dE/d ln V was on average 1.0 eV from the measured one and its dE/dP 7 meV per GPa, though a soft crystal's error per GPa can be many times that, and those tests say nothing of a magnet's slopes."}, "notes": ["Its molecules, chains or layers are only weakly bound to one another, so the modulus, and any slope per GPa, is rough.", "The remaining notes are on the crystal's structure and ground state.", "r²SCAN+rVV10 can choose the wrong magnetic order, or give one to a crystal that really has none."], "caution": "The crystal's structure or ground state is in some doubt; see the notes after the results.", "values": {"gap_slope_with_pressure_meV_per_GPa": -46.0, "gap_slope_with_log_volume_eV": 1.2, "least_direct_gap_slope_with_log_volume_eV": 1.63, "log_moment_slope_with_log_volume": 0.26, "hydrostatic_bulk_modulus_GPa": 26.2}, "structure": {"cell": {"a": 6.034, "b": 10.13, "c": 6.846, "beta": 109.54}, "sites": [["Cu", "2a", 0, 0, 0], ["Mn", "2a", 0, 0.6558, 0], ["P", "4c", 0.0536, 0.3279, 0.1695], ["S", "4c", 0.245, 0.4925, 0.2601], ["S", "4c", 0.2449, 0.8306, 0.2328], ["S", "4c", 0.2386, 0.1573, 0.2466]], "relaxed_in": "r²SCAN+rVV10", "starting_structure": "a calculated one, made by putting other elements into a structure from the Materials Project or the Crystallography Open Database and relaxing it with the learned potential PET-OMat"}, "ground_state": {"method": "r²SCAN+rVV10", "program": "dft", "energy_above_hull_meV_per_atom": 25, "band_gap_eV": 0.22, "magnetic_order": "antiferromagnetic"}, "notes_on_the_results": {"notes": ["With 1% less and more volume (steps of 0.01 in ln V), and the shape and atoms relaxed, in the same magnetic order, the pressure changes by +0.28 and −0.25 GPa, which is a bulk modulus of 26.2 GPa. Each 1% of volume changes a by 0.19%, b by 0.11% and c by 0.67%, and the angles too.", "The r²SCAN+rVV10 gap changes by −12 meV when squeezed and by +12 meV when stretched, so dE/d ln V is 1.20 eV and dE/dP is −46.0 meV per GPa.", "The least direct gap changes by −17 meV when squeezed and by +16 meV when stretched, so its dE/d ln V is 1.63 eV and its dE/dP is −62.1 meV per GPa.", "The integral of the spin density's size, which is 0.54 μB per atom, changes by −0.27% when squeezed and by +0.25% when stretched, so d ln m/d ln V is 0.26.", "The remaining notes are on the crystal's structure and ground state.", "Calculated moments can open a gap as narrow as this crystal's in one that is really a metal, as r²SCAN's do in TaSe₂, though a real gap may also be wider."]}, "run_times": {"this_property": ["r²SCAN+rVV10 relaxation in a fixed cell, 11 runs (20 atoms, 108 k-points, spin-polarised): from 60 s (1 step) to 4.0 min (6 steps) on 16 vCPUs (AMD EPYC), summing to 26 min.", "r²SCAN+rVV10 single point with band energies, 3 runs (20 atoms, 108 k-points, bands at 203 k-points, spin-polarised): 1.7 to 1.9 min each on 16 vCPUs (AMD EPYC), summing to 5.4 min.", "Together these used 8.3 vCPU-hours."]}}